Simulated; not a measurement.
{"formula": "Y8Sn5Sb", "space_group": "I-4", "property": "Mössbauer parameters", "of": {"nucleus": "119Sn"}, "method": {"name": "r²SCAN", "program": "dft", "known_error": "In our tests its isomer shifts missed 27 measured ones by 0.12 mm/s on average, and its splittings were typically a quarter off, and too large for tin(II)."}, "notes": ["The parameters are for atoms at rest. Velocities are for the γ ray of 23.87 keV. The splitting has the sign of eQVzz, for the excited level's tabulated quadrupole moment Q of −132 mb (Stone, IAEA, INDC(NDS)-0833, 2021). A site's number counts its element's sites in the structure's order.", "The hyperfine field rests on the calculated magnetic order, leaves out its orbital and dipolar parts, and isn't given as a value. At Sb in Pd₂MnSb it was 15% too large (Phys. Rev. C 13, OSTI 7362589).", "The isomer shift is against CaSnO₃ or SnO₂, from the density at the nucleus by a straight line that is fitted to the measured shifts of 27 sites. How well it ranks similar crystals hasn't been tested.", "Spin–orbit coupling is left out, which can move the gradients at and beside Sn and Sb. In our tests it moved some heavy elements' by next to nothing, and Bi's in Bi₂Se₃ by over half.", "The gradients are those of the magnetic state, whose order, uneven filling of the orbitals or slight distortion can give a site a gradient or an asymmetry that the structure's symmetry forbids."], "caution": "The crystal's structure or ground state is in some doubt; see the notes after the results.", "structure": {"cell": {"a": 9.282, "c": 9.286}, "sites": [["Y", "8g", 0.0705, 0.1787, 0.3045], ["Y", "8g", 0.0713, 0.3197, 0.9439], ["Sn", "2a", 0, 0, 0], ["Sn", "8g", 0.1256, 0.2501, 0.6241], ["Sb", "2c", 0, 0.5, 0.25]], "relaxed_in": "r²SCAN", "starting_structure": "a calculated one from the Alexandria database"}, "values": {"sites": {"Sn1": {"isomer_shift_mm_per_s": 1.83, "quadrupole_splitting_mm_per_s": -0.6, "Vzz_1e21_V_per_m2": 7.19, "asymmetry": 0, "Vzz_axis": "along c", "contact_hyperfine_field_T": null}, "Sn2": {"isomer_shift_mm_per_s": 1.82, "quadrupole_splitting_mm_per_s": -0.58, "Vzz_1e21_V_per_m2": 6.95, "asymmetry": 0.09, "Vzz_axis": "at right angles to c", "contact_hyperfine_field_T": null}}, "mean_isomer_shift_mm_per_s": 1.82}, "ground_state": {"method": "r²SCAN", "program": "dft", "energy_above_hull_meV_per_atom": 21, "magnetic_order": "ferromagnetic", "kind_of_order_is_decided_in_this_method": false}, "notes_on_the_results": {"notes": ["At Sn1 the calculation gives a contact hyperfine field of −3.8 T, counted as positive along the crystal's net spin moment.", "At Sn2 the calculation gives a contact hyperfine field of −3.8 T, counted as positive along the crystal's net spin moment.", "By Löwdin's projections, Sn1's valence shell holds 1.37 s and 3.34 p electrons, of which the p orbital along the axis of Vzz holds 1.08 electrons, and the two across it 1.13 each on average; Sn2's valence shell holds 1.37 s and 3.35 p electrons, of which the p orbital along the axis of Vzz holds 1.09 electrons, and the two across it 1.13 each on average. These counts move charge from anions to cations, so they compare only between sites with like neighbours, and to about 0.03 electron. In our tests an imbalance of under 0.2 electron followed the gradient poorly. In a few test crystals an s electron was worth about +3.6 mm/s of shift, and a p electron −0.4.", "The remaining notes are on the crystal's structure and ground state.", "The magnetic order is undecided, since no order with opposed spins was tried. DFT often gives a metal weak moments that the real one lacks, so this one's may not be real."]}, "run_times": {"this_property": ["r²SCAN single point with electric field gradients, 2 runs (14 atoms, spin-polarised): 54 s (6×6×6 k-mesh) and 89 s (500 k-points) on 16 vCPUs (AMD EPYC).", "r²SCAN single point (14 atoms, 6×6×6 k-mesh, spin-polarised): 68 s on 16 vCPUs (AMD EPYC).", "Together these used 56 vCPU-minutes."]}}